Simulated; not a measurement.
{"formula": "Sr2CoGe2O7", "space_group": "P-42_1m", "property": "dielectric response", "method": {"name": "r²SCAN+U (U = 2.3 eV on Co) finite displacements for the vibrations and the Born charges, by forces and Berry phases, and HSE06 perturbation theory for the electronic permittivity, at 0 K, in its magnetic order", "program": "dft", "known_error": "In our tests of this method on magnetic insulators in which HSE06 gave a value, most of them with a U, the electronic permittivity was typically 5% from the measured one (12 crystals, whose mean errors reached 10%), and the static one typically 7% (15, many measured at room temperature, whose mean errors reached 21%)."}, "notes": ["Perturbation theory here doesn't take r²SCAN with spin, so the electronic permittivity is HSE06's, on the same structure.", "The indices and the reflectance, at normal incidence, hold well below the gap and above the vibrations, and the polarisability is by Clausius and Mossotti's relation. A single permittivity is a mean over directions, and the single index and the reflectance follow from the mean electronic permittivity. The principal indices are listed lowest first, and the birefringence is their spread.", "Tensors have x along a and y in the plane of a and b, and a Born tensor is that of the atom at its site's listed position, with a row for each direction of the field. An element's sites are numbered in the structure's order.", "The listed frequencies are harmonic, at Γ and transverse, with each degenerate set given once. Stability away from Γ wasn't calculated.", "The static permittivity is for a cell that keeps its shape, so it leaves out any part from a piezoelectric strain.", "The remaining notes are on the crystal's structure and ground state.", "In our tests on oxides, the gap in r²SCAN with a U missed measured ones by 0.5 eV on average, and was about as often too wide as too narrow.", "r²SCAN+U can choose the wrong magnetic order, or give one to a crystal that really has none."], "structure": {"cell": {"a": 8.183, "c": 5.328}, "sites": [["Sr", "4e", 0.1653, 0.6653, 0.4933], ["Co", "2a", 0, 0, 0], ["Ge", "4e", 0.3574, 0.8574, 0.0496], ["O", "2c", 0, 0.5, 0.8181], ["O", "4e", 0.3616, 0.8616, 0.7263], ["O", "8f", 0.0815, 0.1798, 0.7909]], "relaxed_in": "r²SCAN+U (U = 2.3 eV on Co)", "starting_structure": "a measured one from the Crystallography Open Database"}, "values": {"static_permittivity": 9.09, "electronic_permittivity": 2.98, "ionic_permittivity": 6.11, "refractive_index": 1.73, "principal_refractive_indices": [1.718, 1.731, 1.731], "birefringence": 0.013, "reflectance_below_the_gap": 0.071, "electronic_polarisability_Å3_per_formula_unit": 16.9, "static_permittivity_tensor": [[10.0, 0, 0], [0, 10.0, 0], [0, 0, 7.17]], "electronic_permittivity_tensor": [[3.0, 0, 0], [0, 3.0, 0], [0, 0, 2.95]], "born_charges_e": [{"site": "Sr", "mean": 2.49, "tensor": [[2.4, 0.25, -0.12], [0.25, 2.4, -0.12], [-0.03, -0.03, 2.66]]}, {"site": "Co", "mean": 2.05, "tensor": [[2.36, -0.03, 0], [0.03, 2.36, 0], [0, 0, 1.41]]}, {"site": "Ge", "mean": 2.97, "tensor": [[3.05, 0, 0.03], [0, 3.05, 0.03], [0, 0, 2.8]]}, {"site": "O1", "mean": -2.03, "tensor": [[-2.23, 0.81, 0], [0.81, -2.23, 0], [0, 0, -1.64]]}, {"site": "O2", "mean": -1.76, "tensor": [[-1.56, -0.08, -0.02], [-0.08, -1.56, -0.02], [0.01, 0.01, -2.17]]}, {"site": "O3", "mean": -1.85, "tensor": [[-1.68, -0.29, 0.12], [-0.36, -2.28, -0.02], [0.11, 0.05, -1.59]]}], "infrared_active_frequencies_cm-1": [65, 104, 107, 118, 142, 142, 160, 177, 192, 203, 223, 226, 245, 277, 279, 311, 401, 410, 447, 489, 499, 513, 702, 705, 763, 769, 781, 852], "permittivity_that_each_adds": [0.0, 1.86, 0.0, 0.07, 0.22, 0.61, 0.04, 0.0, 0.44, 0.36, 0.0, 0.2, 0.07, 0.02, 0.04, 1.29, 0.06, 0.01, 0.08, 0.02, 0.0, 0.23, 0.28, 0.05, 0.03, 0.01, 0.08, 0.03], "other_optical_frequencies_cm-1": [61, 70, 108, 122, 130, 134, 140, 153, 212, 213, 217, 254, 301, 307, 362, 437, 458, 471, 524, 718, 766, 782, 790], "highest_polar_longitudinal_frequency_cm-1": 863}, "ground_state": {"method": "r²SCAN+U", "program": "dft", "energy_above_hull_meV_per_atom": 0, "magnetic_order": "antiferromagnetic"}, "notes_on_the_results": {"notes": ["Of the 6.11 that the ions add to the mean permittivity, 1.86 comes from the vibration at 104 cm⁻¹ (kinetic energy 50% Sr, 25% Ge and 18% O), 1.29 from that at 311 cm⁻¹ (78% O and 20% Ge) and 0.61 from that at 142 cm⁻¹ (48% Sr, 36% Co and 15% O). The polar vibrations' mean frequency, weighted by what each adds and taken over inverse squares, is 152 cm⁻¹.", "The lowest optical vibration's kinetic energy is 88% Sr, and the highest one's 95% O.", "For comparison, the crystal was relaxed again and calculated wholly in PBEsol, with a U of 3.32 eV on Co. Its volume there is 1.1% smaller. That gives a mean electronic permittivity of 3.41 and a static one of 10.2, with the lowest vibration at 57 cm⁻¹. That relaxation, and any run in PBEsol with phonons or Berry phases, count in this record's times, but not in its values."]}, "run_times": {"this_property": ["r²SCAN+U finite-difference Γ-point phonons with their ground state (24 atoms, 48 k-points, spin-polarised): 31 min on 16 vCPUs (AMD EPYC).", "r²SCAN+U single point with Berry-phase polarisation, 24 runs (24 atoms, 96 k-points, spin-polarised): 93 s to 3.6 min each on 16 vCPUs, summing to 70 min.", "HSE06 single point (24 atoms, 16 k-points, spin-polarised): 3.2 min on 16 vCPUs (AMD EPYC).", "HSE06 DFPT permittivity and Born charges with their ground state (24 atoms, 16 k-points, spin-polarised): 14 min on 32 vCPUs (AMD EPYC).", "PBEsol+U single point, 4 runs (24 atoms, spin-polarised): from 13 s (16 k-points, light settings) to 25 s (24 k-points) on 4 vCPUs (AMD EPYC), summing to 73 s.", "PBEsol+U single point (24 atoms, 175 k-points, spin-polarised): 28 s on 16 vCPUs (AMD EPYC).", "PBEsol+U search for the lowest filling of the orbitals, 2 runs (24 atoms, 8 k-points, spin-polarised, light settings): 13 to 40 s each on 4 vCPUs (AMD EPYC).", "PBEsol+U relaxation (24 atoms, 24 k-points, spin-polarised, 6 steps): 17 s on 16 vCPUs (AMD EPYC).", "PBEsol+U single point with band energies, 2 runs (24 atoms, 175 k-points, spin-polarised): 22 s (bands at 15 k-points) and 32 s (bands at 43 k-points) on 16 vCPUs (AMD EPYC).", "PBEsol+U DFPT Γ-point phonons, permittivity and Born charges with their ground state (24 atoms, 48 k-points, 96-point k-mesh for the field's response in a reduced basis, spin-polarised): 29 min on 16 vCPUs (AMD EPYC).", "Together these used 44 vCPU-hours."]}}